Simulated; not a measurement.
{"formula": "USiO4", "space_group": "I4_1/amd", "property": "orbital make-up of the electronic states", "method": {"name": "r²SCAN+U (U = 1 eV on uranium), with Löwdin's projections of the states", "program": "dft", "known_error": "We haven't tested it with a U on an f shell, and without a U another choice of orbitals often changes a share by 10 to 60% of itself, and typically moves a centre by 0.1 eV, or by 0.3 for an early metal's d and 0.7 for a metal's p."}, "notes": ["The DFT code projects the states on free atoms' orbitals, made orthogonal by Löwdin's method, and our own script averages over energy, so counts and shares are approximate.", "A shell's centre is the mean energy of the middle 80% of its filled states, over all its element's atoms, and its marks are the means around their 10% and 90% points. Its count includes its share of the bonds, so a formally empty shell has one too.", "What a shell has below the lowest energy that is counted, as in the 2s bands of N, O and F, is left out, so its count can be short.", "Energies are from the valence-band top, and states are counted down to −12 eV. A shell may have gaps between its marks, so its centre is a mean and needn't be a level. Weight in a distant band can pull a mark far out, and the centre too.", "The U lowers the filled states of the shell that it acts on and raises the empty ones, so these figures depend on its size.", "In reality the 5f states of U are much changed by spin–orbit coupling and by correlation, which are left out, so their figures are only a rough guide.", "The shares of the highest filled and the lowest empty state are means over any states that are degenerate with them. Those within 0.3 eV can differ, since a flatter band nearby can outweigh that state.", "The rest of the states lies in shells that aren't named, such as most elements' outer s, or in no orbital, as between the atoms. Most metals' empty p shells aren't projected on, so their neighbours' counts and shares take in part of that weight.", "The d shell of U is wide enough to take in part of the neighbours' states, so its weight in the filled states can be too high.", "The remaining notes are on the crystal's structure and ground state.", "The ground state's moments on uranium are the spins alone, without the orbital moments that spin–orbit coupling brings. The real moments on uranium, and their order, may be quite different, or they may vanish.", "In our tests on UO₂, CeO₂ and CeF₃, the gap in r²SCAN+U was about 1 to 3 eV too narrow (against the measured gaps in Chen and Kaltsoyannis, J. Phys. Chem. C 126, 11426, 2022; Lukens et al., Chemical Science, 2023; and Itoh et al., Journal of Luminescence, 2009).", "With spin–orbit coupling a gap in r²SCAN+U is usually too narrow, so it needn't be nearer the real one than the gap without.", "r²SCAN+U can choose the wrong magnetic order, or give one to a crystal that really has none."], "caution": "The crystal's structure or ground state is in some doubt; see the notes after the results.", "structure": {"origin_choice": 2, "cell": {"a": 6.989, "c": 6.286}, "sites": [["U", "4a", 0, 0.75, 0.125], ["Si", "4b", 0, 0.25, 0.375], ["O", "16h", 0, 0.0698, 0.209]], "relaxed_in": "r²SCAN+U (U = 1 eV on uranium)", "starting_structure": "a measured one from the Crystallography Open Database"}, "values": {"filled_shells": {"U 6d": {"electrons_per_atom": 1.4, "centre_eV": -5.17, "lower_mark_eV": -7.3, "upper_mark_eV": -3.4}, "U 5f": {"electrons_per_atom": 2.6, "centre_eV": -1.02, "lower_mark_eV": -4.6, "upper_mark_eV": 0.0}, "Si 3p": {"electrons_per_atom": 0.8, "centre_eV": -5.94, "lower_mark_eV": -6.7, "upper_mark_eV": -4.2}, "O 2p": {"electrons_per_atom": 4.9, "centre_eV": -4.31, "lower_mark_eV": -6.9, "upper_mark_eV": -2.7}}, "shares_within_0.3_eV_of_the_valence_band_top_percent": {"U 5f": 90, "O 2p": 8, "U 6d": 1, "the rest": 1}, "shares_within_0.3_eV_of_the_conduction_band_bottom_percent": {"U 5f": 91, "O 2p": 5, "U 6d": 1, "the rest": 2}, "shares_of_the_highest_filled_state_percent": {"U 5f": 88, "O 2p": 9, "U 6d": 1, "the rest": 1}, "shares_of_the_lowest_empty_state_percent": {"U 5f": 93, "O 2p": 3, "Si 3p": 1, "U 6d": 1, "the rest": 3}}, "ground_state": {"method": "r²SCAN+U", "program": "dft", "energy_above_hull_meV_per_atom": 0, "magnetic_order": "antiferromagnetic"}, "notes_on_the_results": {"notes": ["The remaining notes are on the crystal's structure and ground state.", "The electrons with a U may settle in several states, and this is the lowest that a search found in this cell."]}, "run_times": {"this_property": ["r²SCAN+U single point with density of states (12 atoms, 6×6×6 k-mesh, 12×12×12 k-mesh for the density of states, spin-polarised): 2.0 min on 16 vCPUs (AMD EPYC)."]}}